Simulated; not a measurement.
{"formula": "BaMgMoF7", "space_group": "P2_1/c", "property": "magnetic ground state among collinear orders", "method": {"name": "r²SCAN+U (U = 2.7 eV on Mo)", "program": "dft", "known_error": "On oxides and halides with a U in our tests, it told rightly whether a magnet has a net moment or is an antiferromagnet in 158 of 184, missed measured ordered moments by 0.3 μB on average, and gave an order to 10 of 11 that really have none. Its competing phases and elements may have used any of our builds. Put on one zero, their energies agreed within 0.13 meV per atom in nine of ten, but about one magnetic run in fifty ended in another state."}, "notes": ["The moments are spins alone, and a site's is that within a sphere whose radius is about 0.4 of its atom's shortest bond. That holds only a third to three quarters of a 4d or 5d ion's spin.", "A label such as F3 counts that element's sites, in the structure's order.", "The gap in r²SCAN+U may be too narrow, but a U on Mo or W can also open a gap in a crystal that is really a metal."], "caution": "Some of these results are doubtful; see the notes after them.", "values": {"magnetic_order": "antiferromagnetic", "kind_of_order_is_decided_in_this_method": false, "net_moment_μB_per_formula_unit": 0.0, "site_moments_μB": {"Mo": [1.71, -1.71], "F3": [0.03, -0.03], "F5": [0.03, -0.03], "F6": [0.04, -0.04]}, "list_of_orders": [{"order": "spins opposed in all of the Mo–Mo pairs at 4.81 Å, none at 5.32 Å, half at 5.61 Å and all at 5.63 Å", "energy_meV_per_magnetic_atom": -0.3}, {"order": "the ground state's order (spins opposed in all of the Mo–Mo pairs at 4.81 Å, all at 5.32 Å, none at 5.61 Å and all at 5.63 Å)", "energy_meV_per_magnetic_atom": -0.3}, {"order": "spins opposed in all of the Mo–Mo pairs at 4.81 Å, none at 5.32 Å, all at 5.61 Å and none at 5.63 Å", "energy_meV_per_magnetic_atom": -0.3}, {"order": "spins opposed in all of the Mo–Mo pairs at 4.81 Å, none at 5.32 Å, 3/4 at 5.61 Å and half at 5.63 Å", "energy_meV_per_magnetic_atom": -0.3}, {"order": "parallel spins", "energy_meV_per_magnetic_atom": 0}]}, "structure": {"cell": {"a": 5.609, "b": 10.058, "c": 9.766, "beta": 92.7}, "sites": [["Ba", "4e", 0.2355, 0.174, 0.004], ["Mg", "4e", 0.1866, 0.6095, 0.8089], ["Mo", "4e", 0.3065, 0.6103, 0.1829], ["F", "4e", 0.0128, 0.7172, 0.2473], ["F", "4e", 0.1014, 0.5394, 0.6318], ["F", "4e", 0.1277, 0.061, 0.6232], ["F", "4e", 0.2432, 0.698, 0.9908], ["F", "4e", 0.3684, 0.0437, 0.3764], ["F", "4e", 0.394, 0.5408, 0.3738], ["F", "4e", 0.4732, 0.7142, 0.7461]], "relaxed_in": "r²SCAN+U (U = 2.7 eV on Mo)", "starting_structure": "a calculated one from the Materials Project"}, "ground_state": {"method": "r²SCAN+U", "program": "dft", "energy_above_hull_meV_per_atom": 0}, "notes_on_the_results": {"notes": ["By their coarse meshes of k-points, the list's energies can be several meV off.", "The lowest orders that were compared lie within 1 meV per magnetic atom of each other, so in this method the crystal would order only below about 10 K, if at all, unless other pairs of spins couple more strongly.", "The magnetic order is undecided, since the lowest states are too close to rank with confidence. One of them has a net moment of 1.5 μB per formula unit, and the values are for another. Spins are opposed in all of the Mo–Mo pairs at 4.81 Å and in all at 5.32 Å. The spins form alternating (010) layers, 2.2 to 2.8 Å apart.", "This is the lowest state found from 14 collinear starts. The list's distances and energies, per Mo, are from rougher runs with fewer k-points, on the structure relaxed from parallel spins. With the full k-points, and relaxed only where that promised a gain, this state lies 0.3 meV per Mo below parallel spins. Relaxing this order promised next to no gain, so its structure is the one to which the parallel start relaxed. The gap depends on the order: in r²SCAN+U and on the same k-points, another state, with a net moment of 1.5 μB per formula unit, has a gap that is 0.06 eV narrower. The list leaves out further states, from −0.3 up."]}}